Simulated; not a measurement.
{"material": "TiZn₃ on Si(111)", "family": "metallic compounds on silicon and germanium", "design": {"semiconductor": "Si", "face": "(111)", "contact": "TiZn3"}, "name": "TiZn₃ on Si(111)", "semiconductor": "Si", "semiconductor_face": "(111)", "contact": "TiZn3", "contact_structure": "relaxed from COD 1527931", "contact_space_group": "Pm-3m", "spin": "none, so any magnetic order is left out", "terminating_element": null, "segregated_element": null, "method": "Periodic cells of alternating semiconductor and contact, each with two interfaces and its own orientation of the contact, which takes the strain. The learned potential PET-MAD chose each cell's endings and arrangement. Our DFT code then relaxed all but the semiconductor's middle in r²SCAN (PAW, 480 eV). A barrier joins r²SCAN's Fermi level to the bulk's HSE06 band edges through the electrostatic potential in that middle, with spin–orbit coupling in the valence edge. It and the interface energy are means of the cell's two interfaces. The interface energy is against the bulk semiconductor and the strained contact, whose strain energy is the learned potential's, at the chemical potentials given, which are in the middle of any range that is left free, and against the pure element for any added atoms. That with no reservoir has each cell at the potentials that favour it least, of those that the two crystals allow. A relaxation has settled once its forces are under 0.12 eV/Å and the next step promises under 0.03 eV, or once they are under 0.35 eV/Å and two steps have gained under 0.03 eV.", "check_against_measurements": {"summary": "This method failed its comparison with measurements on such contacts. Against published barriers of 12 compound contacts on Si and Ge, half of them sputtered nitrides and most with one reading, it was 0.30 eV off (root mean square). The difference between two contacts was 0.36 eV off, which is worse than the 0.26 eV of predicting none, and had the right sign in only 7 of 18 pairs that differ by 0.2 eV or more. Three of the nitrides, including the worst miss, had an amorphous layer at the interface, which the calculation lacks, but it fails without them too. SiGe and interface energies are unchecked. So these values are this method's, and aren't known to be a real contact's.", "properties": {}}, "notes": ["every interface is clean and at 0 K; the search lets the outer 3 to 4 Å of each crystal mix, which for a reactive metal can take up most or all of the contact, as that may be only 11 Å thick", "the search is short and can miss the lowest arrangement, and the barriers have no image lowering or band bending", "the k-mesh is shifted to leave out the zone's centre, so states at a band's very edge aren't sampled; a negative barrier means that the Fermi level lies in the band, and its size is rough", "VASP supplied the band edges' small steps from the k-mesh to the true extrema, and the spin–orbit shift"], "caution": "Some of these results are doubtful; see the notes after them.", "electron_barrier_eV": 0.49, "hole_barrier_eV": 0.63, "hse06_band_gap_eV": 1.12, "interface_energy_J_per_m2": 0.76, "interface_energy_with_no_reservoir_J_per_m2": 0.82, "values_are": "means over the cells", "cells_without_a_result": 0, "barrier_standard_error_eV": 0.1, "barrier_standard_error_is": "from the 0.14 eV by which such a contact's cells usually scatter", "chemical_potentials_against_the_elements_eV": {"Si": 0.0, "Ti": -0.45, "Zn": -0.15}, "cells": [{"contact_face": "(111)", "contact_strains_percent": [5.2, 5.2], "area_angstrom2": 115.3, "formula": "Si146Ti27Zn83", "electron_barrier_eV": 0.55, "hole_barrier_eV": 0.57, "interface_energy_J_per_m2": 0.76, "k_mesh": [4, 4, 1], "largest_force_eV_per_angstrom": 0.06, "relaxation_settled": true, "thickest_mixed_layer_angstrom": 0.4, "contact_atoms": 110, "contact_atoms_over_3.6_angstrom_from_the_semiconductors": 74, "structure_from_the_learned_potential": {"lattice_angstrom": [[11.539, 0.0, 0.0], [-5.77, 9.993, 0.0], [-1.568, 4.705, 40.308]], "species": ["Ti", "Ti", "Zn", "Ti", "Zn", "Zn", "Ti", "Zn", "Zn", "Zn", "Zn", "Zn", "Zn", "Zn", "Zn", "Zn", "Si", "Zn", "Zn", "Zn", "Zn", "Zn", "Zn", "Zn", "Zn", "Zn", "Zn", "Zn", "Zn", "Ti", "Ti", "Ti", "Si", "Si", "Si", "Si", "Si", "Si", "Si", "Si", "Si", "Si", "Si", "Si", "Si", "Si", "Si", "Si", "Si", "Si", "Si", "Si", "Si", "Si", "Si", "Si", "Si", "Si", "Si", "Si", "Si", "Si", "Si", "Si", "Si", "Si", "Si", "Si", "Si", "Si", "Si", "Si", "Si", "Si", "Si", "Si", "Si", "Si", "Si", "Si", "Si", "Si", "Si", "Si", "Si", "Si", "Si", "Si", "Si", "Si", "Si", "Si", "Si", "Si", "Si", "Si", "Si", "Si", "Si", "Si", "Si", "Si", "Si", "Si", "Si", "Si", "Si", "Si", "Si", "Si", "Si", "Si", "Si", "Si", "Si", "Si", "Si", "Si", "Si", "Si", "Si", "Si", "Si", "Si", "Si", "Si", "Si", "Si", "Si", "Si", "Si", "Si", "Si", "Si", "Si", "Si", "Si", "Si", "Si", "Si", "Si", "Si", "Si", "Si", "Si", "Si", "Si", "Si", "Si", "Si", "Si", "Si", "Si", "Si", "Si", "Si", "Si", "Si", "Si", "Si", "Si", "Si", "Si", "Si", "Si", "Si", "Si", "Si", "Si", "Si", "Si", "Si", "Si", "Si", "Si", "Si", "Ti", "Ti", "Zn", "Zn", "Ti", "Ti", "Zn", "Zn", "Zn", "Zn", "Zn", "Zn", "Zn", "Zn", "Zn", "Si", "Zn", "Zn", "Zn", "Zn", "Zn", "Zn", "Zn", "Ti", "Zn", "Zn", "Zn", "Ti", "Ti", "Ti", "Zn", "Zn", "Ti", "Zn", "Zn", "Zn", "Ti", "Zn", "Zn", "Zn", "Ti", "Zn", "Zn", "Zn", "Ti", "Zn", "Zn", "Zn", "Ti", "Zn", "Zn", "Zn", "Ti", "Zn", "Zn", "Zn", "Ti", "Zn", "Zn", "Zn", "Ti", "Zn", "Zn", "Zn", "Ti", "Zn", "Zn", "Zn", "Ti", "Zn", "Zn", "Zn", "Ti", "Zn", "Zn", "Zn", "Ti", "Zn", "Zn", "Zn"], "cartesian_positions_angstrom": [[2.358, 6.951, -15.823], [5.277, 1.886, -15.831], [-1.928, 9.432, -15.887], [-0.552, 1.895, -15.798], [-0.481, 6.934, -15.884], [0.996, 9.453, -15.864], [-3.378, 6.928, -15.8], [3.773, 9.449, -15.828], [8.153, 1.862, -15.831], [6.792, 4.367, -15.812], [5.26, 7.017, -15.809], [-1.898, 4.42, -15.785], [-4.808, 9.463, -15.787], [0.91, 4.395, -15.728], [2.344, 1.909, -15.728], [3.803, 4.412, -15.701], [-1.952, 7.755, -13.853], [5.499, 5.388, -13.849], [3.886, 2.614, -13.736], [2.286, 5.374, -13.734], [6.703, 2.653, -13.736], [3.728, 7.802, -13.731], [5.321, 0.202, -13.735], [0.921, 7.831, -13.731], [8.27, 5.246, -13.683], [6.766, 7.865, -13.685], [0.782, 2.681, -13.639], [10.931, 0.222, -13.64], [9.507, 2.681, -13.638], [2.559, 0.094, -13.544], [-0.564, 5.497, -13.545], [8.056, 0.204, -13.401], [0.183, 8.984, -11.534], [7.795, 2.266, -11.489], [3.939, 8.943, -11.489], [5.714, 5.517, -11.466], [-1.984, 5.545, -11.415], [-3.879, 8.828, -11.414], [1.905, 5.482, -11.387], [3.78, 2.235, -11.389], [0.093, 2.271, -11.34], [0.013, 6.723, -10.731], [-1.86, 9.969, -10.732], [5.784, 3.291, -10.653], [3.821, 6.689, -10.652], [7.813, 0.065, -10.606], [7.631, 6.623, -10.604], [-1.858, 3.359, -10.552], [0.059, 0.036, -10.554], [1.955, 3.345, -10.427], [-0.013, 6.673, -8.317], [-1.918, 9.974, -8.318], [3.841, 6.673, -8.276], [5.78, 3.317, -8.277], [7.676, 6.65, -8.246], [1.954, 10.009, -8.239], [-5.762, 9.996, -8.208], [-1.914, 3.331, -8.206], [1.938, 3.336, -8.127], [1.918, 7.769, -7.485], [5.767, 1.102, -7.485], [-1.93, 7.766, -7.485], [7.688, 4.431, -7.459], [5.761, 7.768, -7.459], [3.878, 4.456, -7.457], [1.948, 1.092, -7.453], [0.0, 4.466, -7.454], [9.635, 1.118, -7.439], [7.693, 4.442, -5.104], [5.77, 7.773, -5.104], [9.616, 1.11, -5.104], [0.0, 4.442, -5.104], [-1.923, 7.773, -5.104], [1.923, 1.11, -5.104], [3.846, 4.442, -5.104], [1.923, 7.773, -5.104], [5.77, 1.11, -5.104], [-1.923, 5.552, -4.318], [-3.846, 8.883, -4.318], [0.0, 2.221, -4.318], [1.923, 5.552, -4.318], [0.0, 8.883, -4.318], [3.846, 2.221, -4.318], [5.77, 5.552, -4.318], [3.846, 8.883, -4.318], [7.693, 2.221, -4.318], [-1.923, 5.552, -1.963], [-3.846, 8.883, -1.963], [0.0, 2.221, -1.963], [1.923, 5.552, -1.963], [0.0, 8.883, -1.963], [3.846, 2.221, -1.963], [5.77, 5.552, -1.963], [3.846, 8.883, -1.963], [7.693, 2.221, -1.963], [0.0, 6.662, -1.178], [-1.923, 9.993, -1.178], [1.923, 3.331, -1.178], [3.846, 6.662, -1.178], [1.923, 9.993, -1.178], [5.77, 3.331, -1.178], [-3.846, 6.662, -1.178], [0.0, 0.0, -1.178], [-1.923, 3.331, -1.178], [0.0, 6.662, 1.178], [-1.923, 9.993, 1.178], [1.923, 3.331, 1.178], [3.846, 6.662, 1.178], [1.923, 9.993, 1.178], [5.77, 3.331, 1.178], [-3.846, 6.662, 1.178], [5.77, 9.993, 1.178], [-1.923, 3.331, 1.178], [1.923, 7.773, 1.963], [5.77, 1.11, 1.963], [3.846, 4.442, 1.963], [5.77, 7.773, 1.963], [9.616, 1.11, 1.963], [7.693, 4.442, 1.963], [-1.923, 7.773, 1.963], [1.923, 1.11, 1.963], [0.0, 4.442, 1.963], [1.923, 7.773, 4.318], [5.77, 1.11, 4.318], [3.846, 4.442, 4.318], [5.77, 7.773, 4.318], [9.616, 1.11, 4.318], [7.693, 4.442, 4.318], [-1.923, 7.773, 4.318], [1.923, 1.11, 4.318], [0.0, 4.442, 4.318], [3.846, 8.883, 5.104], [7.693, 2.221, 5.104], [5.77, 5.552, 5.104], [-3.846, 8.883, 5.104], [0.0, 2.221, 5.104], [-1.923, 5.552, 5.104], [0.0, 8.883, 5.104], [3.846, 2.221, 5.104], [1.923, 5.552, 5.104], [-3.849, 8.884, 7.448], [0.01, 2.217, 7.452], [-1.923, 5.568, 7.453], [5.782, 5.534, 7.455], [3.834, 8.909, 7.455], [1.895, 5.537, 7.459], [7.662, 2.202, 7.47], [3.848, 2.234, 7.485], [0.01, 8.874, 7.491], [3.838, 6.662, 8.113], [9.602, 3.328, 8.15], [-5.761, 9.993, 8.229], [3.84, -0.002, 8.24], [-3.846, 6.673, 8.232], [1.916, 3.326, 8.286], [-0.01, 6.654, 8.301], [5.768, 3.331, 8.32], [7.688, -0.001, 8.328], [3.818, 6.66, 10.406], [9.556, 3.303, 10.463], [5.756, 9.97, 10.585], [7.658, 6.676, 10.591], [-1.967, 9.981, 10.61], [1.895, 3.313, 10.677], [-0.045, 6.65, 10.704], [5.739, 3.33, 10.734], [1.893, 9.976, 10.746], [5.675, 7.727, 11.333], [3.802, 4.539, 11.381], [7.764, 4.458, 11.394], [9.66, 1.173, 11.394], [-0.134, 4.353, 11.384], [1.971, 7.691, 11.395], [1.901, 1.067, 11.512], [-1.987, 7.797, 11.521], [5.674, 1.069, 11.535], [-2.045, 9.956, 13.384], [0.949, 5.061, 13.524], [-0.571, 2.53, 13.574], [-2.007, 4.994, 13.602], [6.682, 4.709, 13.642], [9.301, 0.183, 13.664], [-4.891, 9.975, 13.67], [-3.471, 7.492, 13.672], [2.303, 2.435, 13.681], [5.255, 7.54, 13.683], [-0.628, 7.504, 13.696], [5.127, 2.366, 13.71], [0.732, 9.978, 13.718], [3.801, 4.905, 13.734], [2.296, 7.567, 13.748], [7.989, 2.445, 13.813], [5.186, 5.819, 15.761], [2.33, 5.831, 15.761], [0.828, 3.34, 15.752], [10.952, 0.836, 15.768], [8.066, 5.8, 15.775], [-0.58, 5.777, 15.767], [3.755, 8.311, 15.774], [9.458, 3.281, 15.742], [2.321, 0.779, 15.811], [-2.052, 8.346, 15.816], [5.09, 0.763, 15.866], [0.815, 8.31, 15.812], [3.716, 3.275, 15.806], [6.647, 8.331, 15.81], [6.57, 3.254, 15.922], [7.982, 0.804, 15.927], [6.563, 1.612, 18.049], [8.064, 4.117, 17.985], [9.485, 1.655, 17.99], [-0.632, 4.122, 17.957], [3.728, 6.646, 17.988], [5.153, 9.148, 17.962], [6.609, 6.625, 17.956], [-3.487, 9.139, 17.99], [0.837, 1.649, 17.946], [2.267, 4.157, 17.954], [3.698, 1.639, 17.995], [5.143, 4.154, 17.977], [-2.041, 6.633, 17.955], [-0.613, 9.11, 18.002], [0.848, 6.623, 17.965], [2.288, 9.117, 17.989], [-2.052, 9.967, 20.166], [5.144, 2.473, 20.163], [0.838, 9.935, 20.184], [8.041, 2.46, 20.182], [0.815, 4.963, 20.137], [2.271, 7.47, 20.168], [3.703, 4.985, 20.147], [5.163, 7.482, 20.154], [3.718, 9.969, 20.157], [-0.61, 2.467, 20.151], [-4.94, 9.968, 20.142], [2.262, 2.475, 20.134], [6.596, 4.967, 20.13], [-3.486, 7.464, 20.144], [-2.053, 4.98, 20.153], [-0.612, 7.46, 20.164], [6.612, 8.296, 22.335], [2.262, 0.81, 22.314], [-2.045, 8.305, 22.351], [5.152, 0.783, 22.327], [9.48, 3.319, 22.341], [-0.604, 5.804, 22.346], [0.823, 3.298, 22.309], [2.239, 5.807, 22.314], [0.832, 8.298, 22.372], [8.06, 0.777, 22.37], [3.702, 8.33, 22.364], [10.915, 0.802, 22.341], [3.718, 3.316, 22.295], [5.156, 5.805, 22.296], [6.596, 3.305, 22.303], [8.029, 5.797, 22.308]]}, "structure_relaxed_in_r2scan": {"lattice_angstrom": [[11.539, 0.0, 0.0], [-5.77, 9.993, 0.0], [-1.563, 4.71, 40.341]], "species": ["Ti", "Ti", "Zn", "Ti", "Zn", "Zn", "Ti", "Zn", "Zn", "Zn", "Zn", "Zn", "Zn", "Zn", "Zn", "Zn", "Si", "Zn", "Zn", "Zn", "Zn", "Zn", "Zn", "Zn", "Zn", "Zn", "Zn", "Zn", "Zn", "Ti", "Ti", "Ti", "Si", "Si", "Si", "Si", "Si", "Si", "Si", "Si", "Si", "Si", "Si", "Si", "Si", "Si", "Si", "Si", "Si", "Si", "Si", "Si", "Si", "Si", "Si", "Si", "Si", "Si", "Si", "Si", "Si", "Si", "Si", "Si", "Si", "Si", "Si", "Si", "Si", "Si", "Si", "Si", "Si", "Si", "Si", "Si", "Si", "Si", "Si", "Si", "Si", "Si", "Si", "Si", "Si", "Si", "Si", "Si", "Si", "Si", "Si", "Si", "Si", "Si", "Si", "Si", "Si", "Si", "Si", "Si", "Si", "Si", "Si", "Si", "Si", "Si", "Si", "Si", "Si", "Si", "Si", "Si", "Si", "Si", "Si", "Si", "Si", "Si", "Si", "Si", "Si", "Si", "Si", "Si", "Si", "Si", "Si", "Si", "Si", "Si", "Si", "Si", "Si", "Si", "Si", "Si", "Si", "Si", "Si", "Si", "Si", "Si", "Si", "Si", "Si", "Si", "Si", "Si", "Si", "Si", "Si", "Si", "Si", "Si", "Si", "Si", "Si", "Si", "Si", "Si", "Si", "Si", "Si", "Si", "Si", "Si", "Si", "Si", "Si", "Si", "Si", "Si", "Si", "Si", "Si", "Si", "Ti", "Ti", "Zn", "Zn", "Ti", "Ti", "Zn", "Zn", "Zn", "Zn", "Zn", "Zn", "Zn", "Zn", "Zn", "Si", "Zn", "Zn", "Zn", "Zn", "Zn", "Zn", "Zn", "Ti", "Zn", "Zn", "Zn", "Ti", "Ti", "Ti", "Zn", "Zn", "Ti", "Zn", "Zn", "Zn", "Ti", "Zn", "Zn", "Zn", "Ti", "Zn", "Zn", "Zn", "Ti", "Zn", "Zn", "Zn", "Ti", "Zn", "Zn", "Zn", "Ti", "Zn", "Zn", "Zn", "Ti", "Zn", "Zn", "Zn", "Ti", "Zn", "Zn", "Zn", "Ti", "Zn", "Zn", "Zn", "Ti", "Zn", "Zn", "Zn", "Ti", "Zn", "Zn", "Zn", "Ti", "Zn", "Zn", "Zn"], "cartesian_positions_angstrom": [[2.348, 6.947, -15.845], [5.26, 1.886, -15.858], [-1.97, 9.438, -15.892], [-0.559, 1.897, -15.823], [-0.496, 6.909, -15.891], [0.968, 9.44, -15.852], [-3.381, 6.924, -15.82], [3.766, 9.444, -15.829], [8.142, 1.864, -15.837], [6.783, 4.36, -15.818], [5.256, 7.018, -15.823], [-1.914, 4.414, -15.828], [-4.824, 9.457, -15.824], [0.911, 4.391, -15.751], [2.335, 1.914, -15.755], [3.803, 4.407, -15.724], [-1.997, 7.73, -13.828], [5.514, 5.4, -13.846], [3.869, 2.618, -13.745], [2.28, 5.371, -13.74], [6.686, 2.614, -13.743], [3.703, 7.8, -13.736], [5.304, 0.202, -13.742], [0.903, 7.824, -13.742], [8.272, 5.23, -13.702], [6.742, 7.876, -13.697], [0.796, 2.673, -13.655], [10.932, 0.211, -13.656], [9.491, 2.684, -13.658], [2.527, 0.091, -13.546], [-0.585, 5.474, -13.557], [8.052, 0.199, -13.428], [0.2, 8.995, -11.527], [7.795, 2.261, -11.495], [3.932, 8.946, -11.492], [5.698, 5.508, -11.454], [-1.974, 5.566, -11.415], [-3.86, 8.822, -11.412], [1.898, 5.47, -11.384], [3.763, 2.23, -11.389], [0.116, 2.28, -11.351], [0.029, 6.742, -10.707], [-1.841, 9.972, -10.706], [5.777, 3.285, -10.648], [3.814, 6.688, -10.643], [7.814, 0.07, -10.582], [7.621, 6.616, -10.596], [-1.851, 3.364, -10.571], [0.064, 0.04, -10.567], [1.953, 3.345, -10.412], [-0.011, 6.679, -8.305], [-1.914, 9.972, -8.306], [3.836, 6.675, -8.273], [5.776, 3.311, -8.277], [7.673, 6.648, -8.243], [1.958, 10.011, -8.226], [-5.765, 9.999, -8.221], [-1.913, 3.328, -8.224], [1.941, 3.339, -8.119], [1.916, 7.773, -7.48], [5.768, 1.101, -7.48], [-1.933, 7.765, -7.48], [7.689, 4.427, -7.462], [5.758, 7.773, -7.461], [3.878, 4.457, -7.451], [1.944, 1.094, -7.455], [-0.002, 4.465, -7.455], [9.637, 1.121, -7.437], [7.693, 4.442, -5.104], [5.77, 7.773, -5.104], [9.616, 1.11, -5.104], [0.0, 4.442, -5.104], [-1.923, 7.773, -5.104], [1.923, 1.11, -5.104], [3.846, 4.442, -5.104], [1.923, 7.773, -5.104], [5.77, 1.11, -5.104], [-1.923, 5.552, -4.318], [-3.846, 8.883, -4.318], [0.0, 2.221, -4.318], [1.923, 5.552, -4.318], [0.0, 8.883, -4.318], [3.846, 2.221, -4.318], [5.77, 5.552, -4.318], [3.846, 8.883, -4.318], [7.693, 2.221, -4.318], [-1.923, 5.552, -1.963], [-3.846, 8.883, -1.963], [0.0, 2.221, -1.963], [1.923, 5.552, -1.963], [0.0, 8.883, -1.963], [3.846, 2.221, -1.963], [5.77, 5.552, -1.963], [3.846, 8.883, -1.963], [7.693, 2.221, -1.963], [0.0, 6.662, -1.178], [-1.923, 9.993, -1.178], [1.923, 3.331, -1.178], [3.846, 6.662, -1.178], [1.923, 9.993, -1.178], [5.77, 3.331, -1.178], [-3.846, 6.662, -1.178], [0.0, 0.0, -1.178], [-1.923, 3.331, -1.178], [0.0, 6.662, 1.178], [-1.923, 9.993, 1.178], [1.923, 3.331, 1.178], [3.846, 6.662, 1.178], [1.923, 9.993, 1.178], [5.77, 3.331, 1.178], [-3.846, 6.662, 1.178], [5.77, 9.993, 1.178], [-1.923, 3.331, 1.178], [1.923, 7.773, 1.963], [5.77, 1.11, 1.963], [3.846, 4.442, 1.963], [5.77, 7.773, 1.963], [9.616, 1.11, 1.963], [7.693, 4.442, 1.963], [-1.923, 7.773, 1.963], [1.923, 1.11, 1.963], [0.0, 4.442, 1.963], [1.923, 7.773, 4.318], [5.77, 1.11, 4.318], [3.846, 4.442, 4.318], [5.77, 7.773, 4.318], [9.616, 1.11, 4.318], [7.693, 4.442, 4.318], [-1.923, 7.773, 4.318], [1.923, 1.11, 4.318], [0.0, 4.442, 4.318], [3.846, 8.883, 5.104], [7.693, 2.221, 5.104], [5.77, 5.552, 5.104], [-3.846, 8.883, 5.104], [0.0, 2.221, 5.104], [-1.923, 5.552, 5.104], [0.0, 8.883, 5.104], [3.846, 2.221, 5.104], [1.923, 5.552, 5.104], [-3.853, 8.882, 7.445], [0.006, 2.213, 7.453], [-1.93, 5.566, 7.453], [5.78, 5.537, 7.455], [3.835, 8.905, 7.455], [1.895, 5.539, 7.457], [7.661, 2.204, 7.464], [3.841, 2.231, 7.48], [0.004, 8.876, 7.482], [3.836, 6.661, 8.111], [9.599, 3.326, 8.157], [-5.762, 9.99, 8.237], [3.834, -0.004, 8.227], [-3.85, 6.676, 8.239], [1.91, 3.326, 8.28], [-0.016, 6.657, 8.284], [5.76, 3.328, 8.303], [7.682, -0.002, 8.308], [3.82, 6.653, 10.401], [9.553, 3.3, 10.472], [5.752, 9.966, 10.591], [7.654, 6.67, 10.596], [-1.977, 9.972, 10.584], [1.89, 3.307, 10.667], [-0.052, 6.656, 10.672], [5.721, 3.311, 10.697], [1.874, 9.965, 10.704], [5.661, 7.72, 11.347], [3.793, 4.541, 11.379], [7.738, 4.44, 11.4], [9.634, 1.16, 11.396], [-0.139, 4.367, 11.388], [1.97, 7.681, 11.38], [1.908, 1.06, 11.51], [-1.989, 7.803, 11.516], [5.652, 1.054, 11.519], [-2.03, 9.962, 13.409], [0.996, 5.055, 13.522], [-0.533, 2.528, 13.61], [-1.982, 5.006, 13.618], [6.737, 4.737, 13.688], [9.36, 0.206, 13.704], [-4.892, 9.987, 13.675], [-3.446, 7.487, 13.671], [2.306, 2.435, 13.676], [5.27, 7.533, 13.697], [-0.609, 7.504, 13.684], [5.144, 2.373, 13.704], [0.756, 9.984, 13.714], [3.83, 4.894, 13.737], [2.288, 7.592, 13.741], [8.039, 2.465, 13.79], [5.188, 5.828, 15.777], [2.322, 5.826, 15.77], [0.834, 3.358, 15.782], [10.969, 0.849, 15.813], [8.092, 5.805, 15.815], [-0.555, 5.771, 15.771], [3.758, 8.302, 15.781], [9.429, 3.268, 15.77], [2.326, 0.786, 15.807], [-2.035, 8.341, 15.812], [5.124, 0.776, 15.848], [0.831, 8.318, 15.811], [3.731, 3.276, 15.801], [6.663, 8.325, 15.814], [6.582, 3.275, 15.939], [8.025, 0.796, 15.943], [6.575, 1.612, 18.052], [8.07, 4.114, 18.014], [9.485, 1.657, 18.02], [-0.638, 4.12, 17.971], [3.735, 6.656, 18.003], [5.164, 9.141, 17.974], [6.608, 6.632, 17.976], [-3.475, 9.14, 17.992], [0.847, 1.656, 17.966], [2.285, 4.165, 17.96], [3.703, 1.636, 17.994], [5.137, 4.16, 17.986], [-2.031, 6.634, 17.968], [-0.602, 9.111, 17.997], [0.856, 6.622, 17.97], [2.286, 9.11, 18.001], [-2.045, 9.972, 20.169], [5.146, 2.476, 20.173], [0.834, 9.939, 20.195], [8.04, 2.467, 20.194], [0.815, 4.956, 20.141], [2.268, 7.465, 20.184], [3.707, 4.984, 20.16], [5.159, 7.471, 20.176], [3.72, 9.968, 20.163], [-0.613, 2.474, 20.168], [-4.936, 9.968, 20.16], [2.275, 2.473, 20.15], [6.591, 4.97, 20.143], [-3.488, 7.471, 20.164], [-2.052, 4.978, 20.17], [-0.604, 7.469, 20.179], [6.606, 8.296, 22.358], [2.257, 0.825, 22.322], [-2.041, 8.315, 22.351], [5.155, 0.786, 22.342], [9.472, 3.322, 22.367], [-0.611, 5.813, 22.342], [0.827, 3.292, 22.312], [2.24, 5.808, 22.327], [0.838, 8.303, 22.392], [8.066, 0.775, 22.38], [3.706, 8.349, 22.378], [10.91, 0.802, 22.352], [3.713, 3.318, 22.32], [5.153, 5.808, 22.319], [6.593, 3.316, 22.321], [8.021, 5.797, 22.326]]}}, {"contact_face": "(111)", "contact_strains_percent": [5.2, 5.2], "area_angstrom2": 115.3, "formula": "Si145Ti30Zn82", "electron_barrier_eV": 0.44, "hole_barrier_eV": 0.68, "interface_energy_J_per_m2": 0.77, "k_mesh": [4, 4, 1], "largest_force_eV_per_angstrom": 0.068, "relaxation_settled": true, "thickest_mixed_layer_angstrom": 2.0, "contact_atoms": 112, "contact_atoms_over_3.6_angstrom_from_the_semiconductors": 76, "structure_from_the_learned_potential": {"lattice_angstrom": [[11.539, 0.0, 0.0], [-5.77, 9.993, 0.0], [1.3, 4.071, 40.354]], "species": ["Ti", "Ti", "Ti", "Zn", "Zn", "Zn", "Zn", "Zn", "Zn", "Zn", "Zn", "Ti", "Zn", "Zn", "Zn", "Zn", "Zn", "Ti", "Zn", "Zn", "Zn", "Zn", "Zn", "Zn", "Zn", "Zn", "Zn", "Zn", "Ti", "Ti", "Ti", "Ti", "Si", "Si", "Si", "Si", "Si", "Si", "Si", "Si", "Si", "Si", "Si", "Si", "Si", "Si", "Si", "Si", "Si", "Si", "Si", "Si", "Si", "Si", "Si", "Si", "Si", "Si", "Si", "Si", "Si", "Si", "Si", "Si", "Si", "Si", "Si", "Si", "Si", "Si", "Si", "Si", "Si", "Si", "Si", "Si", "Si", "Si", "Si", "Si", "Si", "Si", "Si", "Si", "Si", "Si", "Si", "Si", "Si", "Si", "Si", "Si", "Si", "Si", "Si", "Si", "Si", "Si", "Si", "Si", "Si", "Si", "Si", "Si", "Si", "Si", "Si", "Si", "Si", "Si", "Si", "Si", "Si", "Si", "Si", "Si", "Si", "Si", "Si", "Si", "Si", "Si", "Si", "Si", "Si", "Si", "Si", "Si", "Si", "Si", "Si", "Si", "Si", "Si", "Si", "Si", "Si", "Si", "Si", "Si", "Si", "Si", "Si", "Si", "Si", "Si", "Si", "Si", "Si", "Si", "Si", "Si", "Si", "Si", "Si", "Si", "Si", "Si", "Si", "Si", "Si", "Si", "Si", "Si", "Si", "Si", "Si", "Si", "Si", "Si", "Si", "Si", "Si", "Si", "Si", "Si", "Ti", "Ti", "Ti", "Zn", "Zn", "Zn", "Zn", "Zn", "Zn", "Zn", "Zn", "Zn", "Ti", "Ti", "Zn", "Zn", "Si", "Ti", "Zn", "Zn", "Zn", "Zn", "Zn", "Zn", "Zn", "Zn", "Zn", "Zn", "Ti", "Ti", "Ti", "Zn", "Zn", "Ti", "Ti", "Ti", "Ti", "Zn", "Zn", "Zn", "Zn", "Zn", "Zn", "Zn", "Zn", "Zn", "Zn", "Zn", "Zn", "Ti", "Ti", "Ti", "Ti", "Zn", "Zn", "Zn", "Zn", "Zn", "Zn", "Zn", "Zn", "Zn", "Zn", "Zn", "Zn", "Ti", "Ti", "Ti", "Ti", "Zn", "Zn", "Zn", "Zn", "Zn", "Zn", "Zn", "Zn", "Zn", "Zn", "Zn", "Zn"], "cartesian_positions_angstrom": [[8.059, 6.059, -15.793], [2.336, 6.098, -15.769], [10.975, 1.02, -15.749], [-1.917, 3.581, -15.838], [-0.557, 6.069, -15.804], [3.827, 8.52, -15.781], [8.07, 0.953, -15.781], [0.94, 3.516, -15.765], [5.182, 6.078, -15.756], [6.528, 3.563, -15.758], [0.842, 8.539, -15.751], [5.212, 1.045, -15.675], [-4.951, 8.531, -15.716], [3.704, 3.55, -15.698], [-1.967, 8.626, -15.633], [2.406, 1.071, -15.556], [-2.022, 5.211, -13.785], [8.158, 2.742, -13.77], [0.82, 5.163, -13.744], [-0.563, 2.766, -13.733], [6.683, 5.223, -13.709], [-3.398, 7.718, -13.668], [2.356, 7.776, -13.67], [9.537, 0.212, -13.662], [3.737, 5.216, -13.597], [5.119, 2.691, -13.58], [0.959, 0.275, -13.562], [6.66, 0.271, -13.548], [-0.519, 7.551, -13.486], [5.17, 7.655, -13.428], [2.196, 2.86, -13.287], [3.845, 0.13, -13.12], [1.917, 5.392, -11.512], [-3.85, 8.9, -11.497], [3.774, 8.902, -11.474], [5.813, 5.557, -11.467], [0.071, 2.191, -11.451], [-1.9, 5.598, -11.439], [-0.006, 8.971, -11.421], [7.644, 2.171, -11.4], [3.895, 2.211, -11.367], [3.825, 6.626, -10.75], [-1.885, 3.336, -10.698], [0.047, 6.653, -10.685], [5.74, 9.965, -10.63], [-3.827, 6.689, -10.594], [5.79, 3.358, -10.552], [1.943, 3.259, -10.526], [-1.948, 9.99, -10.51], [1.914, 9.997, -10.516], [3.858, 6.669, -8.325], [9.619, 3.33, -8.305], [0.019, 6.68, -8.295], [5.761, 9.977, -8.258], [-3.839, 6.67, -8.241], [5.779, 3.353, -8.209], [1.933, 9.986, -8.186], [1.937, 3.322, -8.19], [-1.929, 9.993, -8.18], [-0.007, 4.45, -7.487], [5.768, 7.763, -7.47], [9.628, 1.125, -7.464], [7.718, 4.445, -7.464], [1.942, 7.758, -7.468], [-1.908, 7.759, -7.462], [3.857, 4.464, -7.463], [5.779, 1.124, -7.452], [1.903, 1.097, -7.448], [7.693, 4.442, -5.104], [5.77, 7.773, -5.104], [9.616, 1.11, -5.104], [0.0, 4.442, -5.104], [-1.923, 7.773, -5.104], [1.923, 1.11, -5.104], [3.846, 4.442, -5.104], [1.923, 7.773, -5.104], [5.77, 1.11, -5.104], [-1.923, 5.552, -4.318], [-3.846, 8.883, -4.318], [0.0, 2.221, -4.318], [1.923, 5.552, -4.318], [0.0, 8.883, -4.318], [3.846, 2.221, -4.318], [5.77, 5.552, -4.318], [3.846, 8.883, -4.318], [7.693, 2.221, -4.318], [-1.923, 5.552, -1.963], [-3.846, 8.883, -1.963], [0.0, 2.221, -1.963], [1.923, 5.552, -1.963], [0.0, 8.883, -1.963], [3.846, 2.221, -1.963], [5.77, 5.552, -1.963], [3.846, 8.883, -1.963], [7.693, 2.221, -1.963], [0.0, 6.662, -1.178], [-1.923, 9.993, -1.178], [1.923, 3.331, -1.178], [3.846, 6.662, -1.178], [1.923, 9.993, -1.178], [5.77, 3.331, -1.178], [-3.846, 6.662, -1.178], [0.0, 0.0, -1.178], [-1.923, 3.331, -1.178], [0.0, 6.662, 1.178], [-1.923, 9.993, 1.178], [1.923, 3.331, 1.178], [3.846, 6.662, 1.178], [1.923, 9.993, 1.178], [5.77, 3.331, 1.178], [-3.846, 6.662, 1.178], [5.77, 9.993, 1.178], [-1.923, 3.331, 1.178], [1.923, 7.773, 1.963], [5.77, 1.11, 1.963], [3.846, 4.442, 1.963], [5.77, 7.773, 1.963], [9.616, 1.11, 1.963], [7.693, 4.442, 1.963], [-1.923, 7.773, 1.963], [1.923, 1.11, 1.963], [0.0, 4.442, 1.963], [1.923, 7.773, 4.318], [5.77, 1.11, 4.318], [3.846, 4.442, 4.318], [5.77, 7.773, 4.318], [9.616, 1.11, 4.318], [7.693, 4.442, 4.318], [-1.923, 7.773, 4.318], [1.923, 1.11, 4.318], [0.0, 4.442, 4.318], [3.846, 8.883, 5.104], [7.693, 2.221, 5.104], [5.77, 5.552, 5.104], [-3.846, 8.883, 5.104], [0.0, 2.221, 5.104], [-1.923, 5.552, 5.104], [0.0, 8.883, 5.104], [3.846, 2.221, 5.104], [1.923, 5.552, 5.104], [5.762, 5.551, 7.442], [7.68, 2.214, 7.463], [-1.929, 5.559, 7.462], [3.829, 2.222, 7.463], [3.853, 8.902, 7.462], [-3.86, 8.889, 7.462], [0.012, 8.868, 7.466], [1.907, 5.526, 7.464], [-0.003, 2.216, 7.472], [3.829, 6.667, 8.182], [-1.918, 9.986, 8.209], [9.606, 3.331, 8.219], [5.75, 3.34, 8.22], [7.671, 6.667, 8.222], [1.928, 9.985, 8.26], [0.006, 6.65, 8.26], [0.001, 0.005, 8.298], [1.912, 3.317, 8.304], [3.852, 6.654, 10.527], [-1.906, 9.975, 10.551], [9.596, 3.335, 10.559], [5.736, 3.434, 10.574], [7.587, 6.63, 10.576], [7.716, 0.004, 10.633], [0.002, 6.626, 10.633], [-0.003, -0.002, 10.7], [1.916, 3.322, 10.711], [5.762, 1.222, 11.331], [-2.024, 7.709, 11.336], [7.686, 4.436, 11.422], [2.007, 7.712, 11.505], [-0.043, 4.402, 11.502], [9.622, 1.151, 11.498], [1.988, 1.06, 11.496], [5.686, 7.742, 11.514], [3.824, 4.523, 11.518], [-0.052, 8.909, 12.315], [3.78, 6.695, 13.371], [0.592, 1.89, 13.586], [2.34, 9.211, 13.72], [0.885, 6.693, 13.728], [5.01, 9.243, 13.709], [2.195, 4.363, 13.712], [5.072, 4.214, 13.735], [6.576, 6.826, 13.734], [-3.761, 9.467, 13.736], [3.396, 1.858, 13.742], [7.997, 4.265, 13.775], [6.297, 1.473, 13.843], [-1.978, 7.131, 13.852], [9.295, 1.824, 13.805], [-0.787, 4.364, 13.808], [-1.214, 9.582, 14.367], [0.641, 8.512, 15.786], [5.075, 5.952, 15.795], [3.64, 8.375, 15.83], [6.5, 3.459, 15.856], [7.944, 5.962, 15.858], [2.258, 5.984, 15.838], [0.726, 3.489, 15.877], [10.812, 0.964, 15.872], [7.976, 0.923, 15.918], [-0.652, 5.952, 15.927], [2.052, 1.04, 15.943], [9.398, 3.454, 15.888], [6.511, 8.466, 15.891], [3.616, 3.456, 15.897], [5.151, 1.127, 16.207], [-2.242, 8.302, 16.211], [3.567, 0.168, 18.16], [0.781, 5.128, 18.07], [9.406, 0.092, 18.05], [6.5, 5.121, 18.065], [2.166, 7.631, 18.021], [5.024, 2.72, 18.163], [-3.688, 7.607, 18.158], [-0.7, 2.625, 18.068], [6.527, 0.064, 18.119], [3.636, 5.154, 18.049], [0.703, 0.131, 18.074], [-2.141, 5.133, 18.064], [-0.638, 7.635, 18.125], [2.163, 2.66, 18.083], [5.047, 7.597, 18.042], [7.944, 2.614, 18.062], [0.739, 1.792, 20.236], [-2.152, 6.784, 20.258], [6.507, 1.797, 20.253], [3.607, 6.802, 20.247], [-0.733, 9.307, 20.284], [2.199, 4.296, 20.277], [5.054, 9.282, 20.245], [7.952, 4.284, 20.244], [3.614, 1.829, 20.313], [0.748, 6.771, 20.251], [9.395, 1.78, 20.227], [6.476, 6.765, 20.28], [-3.616, 9.286, 20.288], [-0.698, 4.29, 20.239], [2.2, 9.292, 20.238], [5.058, 4.317, 20.301], [9.392, 3.423, 22.41], [6.461, 8.46, 22.44], [3.617, 3.478, 22.528], [0.765, 8.459, 22.382], [2.16, 0.97, 22.417], [-0.714, 5.945, 22.427], [7.947, 0.96, 22.409], [5.043, 5.961, 22.475], [0.743, 3.461, 22.414], [-2.169, 8.42, 22.436], [6.499, 3.468, 22.443], [3.616, 8.453, 22.436], [10.844, 0.965, 22.412], [7.938, 5.953, 22.441], [5.08, 1.007, 22.449], [2.213, 5.954, 22.465]]}, "structure_relaxed_in_r2scan": {"lattice_angstrom": [[11.539, 0.0, 0.0], [-5.77, 9.993, 0.0], [1.347, 4.068, 40.362]], "species": ["Ti", "Ti", "Ti", "Zn", "Zn", "Zn", "Zn", "Zn", "Zn", "Zn", "Zn", "Ti", "Zn", "Zn", "Zn", "Zn", "Zn", "Ti", "Zn", "Zn", "Zn", "Zn", "Zn", "Zn", "Zn", "Zn", "Zn", "Zn", "Ti", "Ti", "Ti", "Ti", "Si", "Si", "Si", "Si", "Si", "Si", "Si", "Si", "Si", "Si", "Si", "Si", "Si", "Si", "Si", "Si", "Si", "Si", "Si", "Si", "Si", "Si", "Si", "Si", "Si", "Si", "Si", "Si", "Si", "Si", "Si", "Si", "Si", "Si", "Si", "Si", "Si", "Si", "Si", "Si", "Si", "Si", "Si", "Si", "Si", "Si", "Si", "Si", "Si", "Si", "Si", "Si", "Si", "Si", "Si", "Si", "Si", "Si", "Si", "Si", "Si", "Si", "Si", "Si", "Si", "Si", "Si", "Si", "Si", "Si", "Si", "Si", "Si", "Si", "Si", "Si", "Si", "Si", "Si", "Si", "Si", "Si", "Si", "Si", "Si", "Si", "Si", "Si", "Si", "Si", "Si", "Si", "Si", "Si", "Si", "Si", "Si", "Si", "Si", "Si", "Si", "Si", "Si", "Si", "Si", "Si", "Si", "Si", "Si", "Si", "Si", "Si", "Si", "Si", "Si", "Si", "Si", "Si", "Si", "Si", "Si", "Si", "Si", "Si", "Si", "Si", "Si", "Si", "Si", "Si", "Si", "Si", "Si", "Si", "Si", "Si", "Si", "Si", "Si", "Si", "Si", "Si", "Si", "Si", "Ti", "Ti", "Ti", "Zn", "Zn", "Zn", "Zn", "Zn", "Zn", "Zn", "Zn", "Zn", "Ti", "Ti", "Zn", "Zn", "Si", "Ti", "Zn", "Zn", "Zn", "Zn", "Zn", "Zn", "Zn", "Zn", "Zn", "Zn", "Ti", "Ti", "Ti", "Zn", "Zn", "Ti", "Ti", "Ti", "Ti", "Zn", "Zn", "Zn", "Zn", "Zn", "Zn", "Zn", "Zn", "Zn", "Zn", "Zn", "Zn", "Ti", "Ti", "Ti", "Ti", "Zn", "Zn", "Zn", "Zn", "Zn", "Zn", "Zn", "Zn", "Zn", "Zn", "Zn", "Zn", "Ti", "Ti", "Ti", "Ti", "Zn", "Zn", "Zn", "Zn", "Zn", "Zn", "Zn", "Zn", "Zn", "Zn", "Zn", "Zn"], "cartesian_positions_angstrom": [[8.03, 6.072, -15.791], [2.3, 6.109, -15.772], [10.956, 1.02, -15.735], [-1.977, 3.561, -15.837], [-0.595, 6.055, -15.8], [3.803, 8.525, -15.774], [8.047, 0.976, -15.801], [0.888, 3.531, -15.755], [5.148, 6.094, -15.749], [6.496, 3.574, -15.752], [0.804, 8.525, -15.777], [5.158, 1.034, -15.698], [-4.971, 8.542, -15.692], [3.651, 3.562, -15.717], [-1.973, 8.604, -15.635], [2.369, 1.101, -15.565], [-2.084, 5.198, -13.773], [8.09, 2.719, -13.767], [0.795, 5.163, -13.728], [-0.606, 2.771, -13.705], [6.643, 5.247, -13.722], [-3.397, 7.702, -13.659], [2.321, 7.809, -13.685], [9.494, 0.22, -13.661], [3.725, 5.199, -13.599], [5.057, 2.688, -13.612], [0.934, 0.321, -13.547], [6.638, 0.264, -13.58], [-0.531, 7.53, -13.484], [5.164, 7.67, -13.421], [2.153, 2.898, -13.237], [3.846, 0.132, -13.155], [1.94, 5.352, -11.507], [-3.834, 8.892, -11.514], [3.804, 8.908, -11.462], [5.839, 5.566, -11.451], [0.119, 2.18, -11.436], [-1.883, 5.615, -11.434], [0.008, 8.976, -11.443], [7.696, 2.16, -11.362], [3.911, 2.206, -11.4], [3.825, 6.616, -10.748], [-1.84, 3.346, -10.698], [0.074, 6.655, -10.687], [5.763, 9.961, -10.614], [-3.81, 6.694, -10.582], [5.808, 3.352, -10.576], [1.974, 3.244, -10.495], [-1.939, 9.99, -10.514], [1.927, 9.986, -10.51], [3.864, 6.665, -8.325], [9.633, 3.329, -8.307], [0.032, 6.679, -8.299], [5.772, 9.979, -8.249], [-3.829, 6.671, -8.233], [5.79, 3.351, -8.227], [1.939, 9.98, -8.183], [1.949, 3.317, -8.173], [-1.92, 9.995, -8.185], [-0.001, 4.451, -7.486], [5.774, 7.764, -7.468], [9.633, 1.123, -7.463], [7.725, 4.444, -7.465], [1.95, 7.754, -7.464], [-1.898, 7.76, -7.463], [3.87, 4.462, -7.462], [5.786, 1.126, -7.454], [1.913, 1.095, -7.442], [7.693, 4.442, -5.104], [5.77, 7.773, -5.104], [9.616, 1.11, -5.104], [0.0, 4.442, -5.104], [-1.923, 7.773, -5.104], [1.923, 1.11, -5.104], [3.846, 4.442, -5.104], [1.923, 7.773, -5.104], [5.77, 1.11, -5.104], [-1.923, 5.552, -4.318], [-3.846, 8.883, -4.318], [0.0, 2.221, -4.318], [1.923, 5.552, -4.318], [0.0, 8.883, -4.318], [3.846, 2.221, -4.318], [5.77, 5.552, -4.318], [3.846, 8.883, -4.318], [7.693, 2.221, -4.318], [-1.923, 5.552, -1.963], [-3.846, 8.883, -1.963], [0.0, 2.221, -1.963], [1.923, 5.552, -1.963], [0.0, 8.883, -1.963], [3.846, 2.221, -1.963], [5.77, 5.552, -1.963], [3.846, 8.883, -1.963], [7.693, 2.221, -1.963], [0.0, 6.662, -1.178], [-1.923, 9.993, -1.178], [1.923, 3.331, -1.178], [3.846, 6.662, -1.178], [1.923, 9.993, -1.178], [5.77, 3.331, -1.178], [-3.846, 6.662, -1.178], [0.0, 0.0, -1.178], [-1.923, 3.331, -1.178], [0.0, 6.662, 1.178], [-1.923, 9.993, 1.178], [1.923, 3.331, 1.178], [3.846, 6.662, 1.178], [1.923, 9.993, 1.178], [5.77, 3.331, 1.178], [-3.846, 6.662, 1.178], [5.77, 9.993, 1.178], [-1.923, 3.331, 1.178], [1.923, 7.773, 1.963], [5.77, 1.11, 1.963], [3.846, 4.442, 1.963], [5.77, 7.773, 1.963], [9.616, 1.11, 1.963], [7.693, 4.442, 1.963], [-1.923, 7.773, 1.963], [1.923, 1.11, 1.963], [0.0, 4.442, 1.963], [1.923, 7.773, 4.318], [5.77, 1.11, 4.318], [3.846, 4.442, 4.318], [5.77, 7.773, 4.318], [9.616, 1.11, 4.318], [7.693, 4.442, 4.318], [-1.923, 7.773, 4.318], [1.923, 1.11, 4.318], [0.0, 4.442, 4.318], [3.846, 8.883, 5.104], [7.693, 2.221, 5.104], [5.77, 5.552, 5.104], [-3.846, 8.883, 5.104], [0.0, 2.221, 5.104], [-1.923, 5.552, 5.104], [0.0, 8.883, 5.104], [3.846, 2.221, 5.104], [1.923, 5.552, 5.104], [5.757, 5.556, 7.447], [7.68, 2.221, 7.467], [-1.932, 5.559, 7.467], [3.827, 2.232, 7.461], [3.846, 8.906, 7.457], [-3.868, 8.889, 7.46], [0.003, 8.878, 7.464], [1.901, 5.535, 7.457], [-0.005, 2.22, 7.471], [3.819, 6.676, 8.176], [-1.931, 9.995, 8.21], [9.607, 3.334, 8.227], [5.748, 3.343, 8.234], [7.669, 6.671, 8.234], [1.921, 9.988, 8.261], [0.002, 6.662, 8.26], [-0.007, 0.006, 8.289], [1.91, 3.329, 8.29], [3.851, 6.656, 10.514], [-1.949, 10.002, 10.547], [9.609, 3.332, 10.567], [5.732, 3.446, 10.59], [7.574, 6.631, 10.589], [7.715, -0.001, 10.627], [0.01, 6.637, 10.626], [-0.01, -0.009, 10.674], [1.923, 3.34, 10.676], [5.749, 1.219, 11.329], [-2.029, 7.726, 11.336], [7.698, 4.435, 11.435], [2.014, 7.717, 11.517], [-0.033, 4.42, 11.499], [9.615, 1.144, 11.498], [1.95, 1.091, 11.501], [5.664, 7.749, 11.511], [3.81, 4.541, 11.513], [-0.077, 8.924, 12.312], [3.777, 6.701, 13.337], [0.618, 1.87, 13.677], [2.365, 9.206, 13.684], [0.9, 6.67, 13.687], [4.996, 9.211, 13.704], [2.218, 4.393, 13.712], [5.102, 4.273, 13.715], [6.542, 6.764, 13.713], [-3.755, 9.447, 13.755], [3.413, 1.865, 13.76], [8.013, 4.259, 13.791], [6.298, 1.454, 13.866], [-1.959, 7.146, 13.878], [9.322, 1.834, 13.811], [-0.776, 4.339, 13.81], [-1.239, 9.599, 14.359], [0.62, 8.524, 15.753], [5.084, 5.946, 15.822], [3.639, 8.361, 15.834], [6.513, 3.471, 15.86], [7.944, 5.949, 15.868], [2.266, 5.99, 15.843], [0.738, 3.495, 15.882], [10.812, 0.949, 15.876], [7.995, 0.898, 15.906], [-0.622, 5.946, 15.918], [2.067, 1.031, 15.964], [9.416, 3.448, 15.896], [6.522, 8.453, 15.877], [3.631, 3.453, 15.888], [5.162, 1.118, 16.217], [-2.23, 8.304, 16.223], [3.594, 0.158, 18.178], [0.799, 5.12, 18.077], [9.42, 0.084, 18.051], [6.506, 5.12, 18.072], [2.158, 7.637, 18.011], [5.012, 2.717, 18.169], [-3.693, 7.62, 18.166], [-0.698, 2.623, 18.066], [6.534, 0.055, 18.122], [3.647, 5.142, 18.057], [0.725, 0.118, 18.085], [-2.13, 5.143, 18.062], [-0.628, 7.64, 18.13], [2.185, 2.648, 18.096], [5.059, 7.593, 18.044], [7.941, 2.602, 18.054], [0.748, 1.788, 20.244], [-2.14, 6.78, 20.264], [6.517, 1.793, 20.248], [3.615, 6.803, 20.237], [-0.715, 9.295, 20.29], [2.21, 4.293, 20.289], [5.065, 9.282, 20.251], [7.951, 4.286, 20.256], [3.627, 1.825, 20.322], [0.761, 6.782, 20.247], [9.407, 1.781, 20.223], [6.482, 6.771, 20.286], [-3.612, 9.284, 20.296], [-0.697, 4.278, 20.238], [2.198, 9.277, 20.237], [5.067, 4.318, 20.31], [9.397, 3.413, 22.409], [6.456, 8.462, 22.459], [3.638, 3.478, 22.555], [0.772, 8.446, 22.401], [2.173, 0.962, 22.434], [-0.674, 5.926, 22.415], [7.963, 0.94, 22.405], [5.039, 5.964, 22.478], [0.746, 3.456, 22.431], [-2.16, 8.426, 22.441], [6.507, 3.454, 22.443], [3.614, 8.451, 22.434], [10.843, 0.968, 22.417], [7.934, 5.943, 22.438], [5.095, 0.979, 22.448], [2.219, 5.963, 22.468]]}}], "notes_on_the_results": {"notes": ["in 1 of its 2 cells the two crystals have mixed, so the interface isn't abrupt: the barrier there is that of the mixed layer found, and not of the contact's own crystal and face, and the interface energy includes the heat of that reaction, as far as this thin cell and short search let it go", "the search could add or remove atoms at the chemical potentials given, as if from a reservoir, and the interface energy includes what that gained; had the two crystals been their only source, with pure elements left over, the same cells would give 0.82 J/m², or less if those elements reacted in turn"]}, "run_times": ["structure search with the learned potential PET-MAD, 2 runs (256 to 257 atoms): 1,318 to 1,347 s each on 16 vCPUs (AMD EPYC).", "r²SCAN relaxation in our DFT code, 2 runs (256 to 257 atoms): 185 to 266 s each on 60 vCPUs (AMD EPYC, Intel Xeon).", "r²SCAN single point in our DFT code (256 atoms): 2,557 s on 60 vCPUs (Intel Xeon).", "r²SCAN single point in our DFT code (257 atoms): 311 s on 60 vCPUs (AMD EPYC)."]}